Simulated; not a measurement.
{"material": "amorphous Nd₀.₆Ti₀.₄O₁.₇ on GaN", "family": "amorphous insulators on GaN and silicon carbide", "design": {"channel": "GaN", "host": "Nd", "guest": "Ti", "share": 0.4, "nitrogen": 0}, "what": "one periodic stack of amorphous Nd₀.₆Ti₀.₄O₁.₇ and GaN(0001), with two interfaces", "formula": "Ga120Nd24Ti16H18N120O77", "method": "Quenched from the melt with the learned potential PET-MAD, and partly relaxed in r²SCAN (our DFT code) with the channel's inner planes held. The barriers use this stack's line-up, HSE06 edges for the channel, and dielectric-dependent PBE0 edges for the vibrating glass. The channel is two mirrored halves, whose backs are capped with hydrogen and face each other across a gap.", "check_against_measurements": {"summary": "Barriers for holes were compared with 18 photoemission values from three groups, mostly of simple oxides on GaN. A change of insulator within one group's values was 0.63 eV off, against 1.03 eV for predicting no change, but among the metal oxides alone it was hardly better than predicting no change. Barriers for electrons failed the same check (1.6 eV off, no better than no change), and oxynitrides, the interface's own dipole and the other properties are unchecked.", "properties": {"barrier for holes": {"bar": "missed, with an error in a change of 0.63 eV, where 0.5 was allowed and predicting no change gives 1.03", "least_change_taken_as_resolved": "0.65 eV"}}, "failed": {"barrier for electrons": "an error in a change of 1.63 eV, against a bar of 0.50 and 1.60 for predicting no change"}}, "known_limit": "Against 12 measured cases on GaN and SiC, ten of this method's conduction edges were within about 0.8 eV, as often high as low. MgO's was about 3 eV too low, and that of an oxide of Al and Ti 1.5 eV too high. So a change in the barrier for electrons between insulators was no better than predicting none. Where our DFT code holds a lanthanide's 4f shell in the core, it uses pslibrary's PAW files with an added f projector. That projector was set by agreement with VASP, so a repeat in VASP isn't wholly independent.", "caveats": ["The learned potential treated Nd as La. DFT has Nd with its 4f shell in the core, so the edges leave out any 4f levels.", "By our own rule, a cell is partly crystallised if its cations' strongest Bragg peak is over half a perfect crystal's. Glassy ones have 0.15 to 0.4 of it, and some lie between.", "The hybrid's gaps of these glasses can miss those of real films by about 2 eV either way. Silica's is 9.9 eV against a measured 8.9 (Afanas'ev and Stesmans, 2000), and MgO's barriers on GaN are 2.3 eV for holes and 0.1 for electrons, against a measured 1.2 and 2.8 (Supardan and colleagues, 2019)."], "quench_ps": 13.8, "partly_crystallised": false, "strongest_bragg_peak_of_the_cations": 0.206, "barriers_ev": {"electrons": 1.313, "holes": 0.727}, "r2scan_gap_at_one_k_point_ev": 2.186, "largest_force_left_ev_angstrom": 0.202, "structure_from_learned_potential": {"lattice_angstrom": [[9.567, 5.524, 0.0], [-9.567, 5.524, 0.0], [0.0, 0.0, 47.184]], "sites_fractional": [["Ga", 0.994, 0.5006, 0.5923], ["Ga", 0.1676, 0.8335, 0.5933], ["Ga", 0.9957, 0.9977, 0.5994], ["Ga", 0.1642, 0.332, 0.5957], ["Ga", 0.3274, 0.6608, 0.5942], ["Ga", 0.328, 0.1636, 0.5952], ["Ga", 0.5034, 0.4947, 0.5956], ["Ga", 0.6607, 0.8242, 0.5957], ["Ga", 0.495, 0.9921, 0.5937], ["Ga", 0.6584, 0.3221, 0.5897], ["Ga", 0.831, 0.6666, 0.5943], ["Ga", 0.8307, 0.1633, 0.5932], ["N", 0.1634, 0.6641, 0.5803], ["N", 0.3332, 0.0009, 0.5805], ["N", 0.161, 0.1634, 0.583], ["N", 0.3334, 0.4961, 0.5825], ["N", 0.4952, 0.8268, 0.5812], ["N", 0.4925, 0.3267, 0.5799], ["N", 0.6642, 0.6628, 0.5806], ["N", 0.8302, 0.9945, 0.5826], ["N", 0.6629, 0.1559, 0.5795], ["N", 0.8252, 0.4957, 0.5802], ["N", 0.9997, 0.8351, 0.582], ["N", 0.9985, 0.3326, 0.5809], ["Ga", 0.1668, 0.6668, 0.539], ["Ga", 0.3337, 0.0008, 0.5393], ["Ga", 0.1653, 0.1656, 0.5406], ["Ga", 0.3336, 0.4993, 0.5403], ["Ga", 0.4999, 0.8326, 0.5397], ["Ga", 0.4978, 0.3327, 0.5389], ["Ga", 0.6662, 0.6662, 0.5396], ["Ga", 0.8334, 0.9984, 0.5405], ["Ga", 0.6663, 0.1644, 0.5385], ["Ga", 0.8327, 0.5005, 0.5389], ["Ga", 0.9999, 0.8345, 0.5402], ["Ga", 0.0003, 0.3331, 0.5394], ["N", 0.0, 0.5, 0.526], ["N", 0.1667, 0.8333, 0.526], ["N", 0.0, 0.0, 0.526], ["N", 0.1667, 0.3333, 0.526], ["N", 0.3333, 0.6667, 0.526], ["N", 0.3333, 0.1667, 0.526], ["N", 0.5, 0.5, 0.526], ["N", 0.6667, 0.8333, 0.526], ["N", 0.5, 0.0, 0.526], ["N", 0.6667, 0.3333, 0.526], ["N", 0.8333, 0.6667, 0.526], ["N", 0.8333, 0.1667, 0.526], ["Ga", 0.0, 0.5, 0.4846], ["Ga", 0.1667, 0.8333, 0.4846], ["Ga", 0.0, 0.0, 0.4846], ["Ga", 0.1667, 0.3333, 0.4846], ["Ga", 0.3333, 0.6667, 0.4846], ["Ga", 0.3333, 0.1667, 0.4846], ["Ga", 0.5, 0.5, 0.4846], ["Ga", 0.6667, 0.8333, 0.4846], ["Ga", 0.5, 0.0, 0.4846], ["Ga", 0.6667, 0.3333, 0.4846], ["Ga", 0.8333, 0.6667, 0.4846], ["Ga", 0.8333, 0.1667, 0.4846], ["N", 0.1667, 0.6667, 0.471], ["N", 0.3333, 1.0, 0.471], ["N", 0.1667, 0.1667, 0.471], ["N", 0.3333, 0.5, 0.471], ["N", 0.5, 0.8333, 0.471], ["N", 0.5, 0.3333, 0.471], ["N", 0.6667, 0.6667, 0.471], ["N", 0.8333, 1.0, 0.471], ["N", 0.6667, 0.1667, 0.471], ["N", 0.8333, 0.5, 0.471], ["N", 0.0, 0.8333, 0.471], ["N", 1.0, 0.3333, 0.471], ["Ga", 0.1667, 0.6667, 0.4295], ["Ga", 0.3333, 1.0, 0.4295], ["Ga", 0.1667, 0.1667, 0.4295], ["Ga", 0.3333, 0.5, 0.4295], ["Ga", 0.5, 0.8333, 0.4295], ["Ga", 0.5, 0.3333, 0.4295], ["Ga", 0.6667, 0.6667, 0.4295], ["Ga", 0.8333, 1.0, 0.4295], ["Ga", 0.6667, 0.1667, 0.4295], ["Ga", 0.8333, 0.5, 0.4295], ["Ga", 0.0, 0.8333, 0.4295], ["Ga", 1.0, 0.3333, 0.4295], ["N", 0.0, 0.5, 0.4159], ["N", 0.1667, 0.8333, 0.4159], ["N", 0.0, 0.0, 0.4159], ["N", 0.1667, 0.3333, 0.4159], ["N", 0.3333, 0.6667, 0.4159], ["N", 0.3333, 0.1667, 0.4159], ["N", 0.5, 0.5, 0.4159], ["N", 0.6667, 0.8333, 0.4159], ["N", 0.5, 0.0, 0.4159], ["N", 0.6667, 0.3333, 0.4159], ["N", 0.8333, 0.6667, 0.4159], ["N", 0.8333, 0.1667, 0.4159], ["Ga", 0.0, 0.5, 0.3745], ["Ga", 0.1667, 0.8333, 0.3745], ["Ga", 0.0, 0.0, 0.3745], ["Ga", 0.1667, 0.3333, 0.3745], ["Ga", 0.3333, 0.6667, 0.3745], ["Ga", 0.3333, 0.1667, 0.3745], ["Ga", 0.5, 0.5, 0.3745], ["Ga", 0.6667, 0.8333, 0.3745], ["Ga", 0.5, 0.0, 0.3745], ["Ga", 0.6667, 0.3333, 0.3745], ["Ga", 0.8333, 0.6667, 0.3745], ["Ga", 0.8333, 0.1667, 0.3745], ["N", 0.1667, 0.6667, 0.3609], ["N", 0.3333, 1.0, 0.3609], ["N", 0.1667, 0.1667, 0.3609], ["N", 0.3333, 0.5, 0.3609], ["N", 0.5, 0.8333, 0.3609], ["N", 0.5, 0.3333, 0.3609], ["N", 0.6667, 0.6667, 0.3609], ["N", 0.8333, 1.0, 0.3609], ["N", 0.6667, 0.1667, 0.3609], ["N", 0.8333, 0.5, 0.3609], ["N", 0.0, 0.8333, 0.3609], ["N", 1.0, 0.3333, 0.3609], ["H", 0.3333, 1.0, 0.3393], ["H", 0.1667, 0.1667, 0.3393], ["H", 0.3333, 0.5, 0.3393], ["H", 0.5, 0.8333, 0.3393], ["H", 0.6667, 0.6667, 0.3393], ["H", 0.6667, 0.1667, 0.3393], ["H", 0.8333, 0.5, 0.3393], ["H", 0.0, 0.8333, 0.3393], ["H", 1.0, 0.3333, 0.3393], ["Ga", 0.9986, 0.4983, 0.0075], ["Ga", 0.1638, 0.8301, 0.0009], ["Ga", 0.0009, 0.0006, 0.9968], ["Ga", 0.1649, 0.3316, 0.9987], ["Ga", 0.3336, 0.6673, 0.9999], ["Ga", 0.3351, 0.1751, 0.0009], ["Ga", 0.504, 0.5028, 0.0013], ["Ga", 0.6633, 0.8328, 0.9985], ["Ga", 0.496, 0.9982, 0.9997], ["Ga", 0.6661, 0.3306, 0.0039], ["Ga", 0.8334, 0.6703, 0.0027], ["Ga", 0.8279, 0.1635, 0.9975], ["N", 0.1661, 0.6647, 0.0146], ["N", 0.331, 0.0016, 0.0127], ["N", 0.1631, 0.1659, 0.0133], ["N", 0.3329, 0.4991, 0.0125], ["N", 0.4982, 0.8339, 0.0138], ["N", 0.5027, 0.3367, 0.0153], ["N", 0.6667, 0.6709, 0.0144], ["N", 0.8331, 0.9994, 0.0115], ["N", 0.6639, 0.1622, 0.0137], ["N", 0.8335, 0.5015, 0.0152], ["N", 0.0006, 0.8364, 0.0136], ["N", 0.9963, 0.3295, 0.013], ["Ga", 0.1685, 0.6681, 0.0562], ["Ga", 0.3338, 0.0008, 0.0547], ["Ga", 0.1655, 0.1658, 0.0546], ["Ga", 0.333, 0.4997, 0.0546], ["Ga", 0.5006, 0.8337, 0.0549], ["Ga", 0.4996, 0.3337, 0.0561], ["Ga", 0.6661, 0.6678, 0.0555], ["Ga", 0.8336, 0.9994, 0.0537], ["Ga", 0.6666, 0.1648, 0.0552], ["Ga", 0.8325, 0.5005, 0.0568], ["Ga", 0.0006, 0.8353, 0.055], ["Ga", 0.9995, 0.3304, 0.0554], ["N", 0.0, 0.5, 0.0686], ["N", 0.1667, 0.8333, 0.0686], ["N", 0.0, 0.0, 0.0686], ["N", 0.1667, 0.3333, 0.0686], ["N", 0.3333, 0.6667, 0.0686], ["N", 0.3333, 0.1667, 0.0686], ["N", 0.5, 0.5, 0.0686], ["N", 0.6667, 0.8333, 0.0686], ["N", 0.5, 0.0, 0.0686], ["N", 0.6667, 0.3333, 0.0686], ["N", 0.8333, 0.6667, 0.0686], ["N", 0.8333, 0.1667, 0.0686], ["Ga", 0.0, 0.5, 0.1101], ["Ga", 0.1667, 0.8333, 0.1101], ["Ga", 0.0, 0.0, 0.1101], ["Ga", 0.1667, 0.3333, 0.1101], ["Ga", 0.3333, 0.6667, 0.1101], ["Ga", 0.3333, 0.1667, 0.1101], ["Ga", 0.5, 0.5, 0.1101], ["Ga", 0.6667, 0.8333, 0.1101], ["Ga", 0.5, 0.0, 0.1101], ["Ga", 0.6667, 0.3333, 0.1101], ["Ga", 0.8333, 0.6667, 0.1101], ["Ga", 0.8333, 0.1667, 0.1101], ["N", 0.1667, 0.6667, 0.1237], ["N", 0.3333, 1.0, 0.1237], ["N", 0.1667, 0.1667, 0.1237], ["N", 0.3333, 0.5, 0.1237], ["N", 0.5, 0.8333, 0.1237], ["N", 0.5, 0.3333, 0.1237], ["N", 0.6667, 0.6667, 0.1237], ["N", 0.8333, 1.0, 0.1237], ["N", 0.6667, 0.1667, 0.1237], ["N", 0.8333, 0.5, 0.1237], ["N", 0.0, 0.8333, 0.1237], ["N", 1.0, 0.3333, 0.1237], ["Ga", 0.1667, 0.6667, 0.1651], ["Ga", 0.3333, 1.0, 0.1651], ["Ga", 0.1667, 0.1667, 0.1651], ["Ga", 0.3333, 0.5, 0.1651], ["Ga", 0.5, 0.8333, 0.1651], ["Ga", 0.5, 0.3333, 0.1651], ["Ga", 0.6667, 0.6667, 0.1651], ["Ga", 0.8333, 1.0, 0.1651], ["Ga", 0.6667, 0.1667, 0.1651], ["Ga", 0.8333, 0.5, 0.1651], ["Ga", 0.0, 0.8333, 0.1651], ["Ga", 1.0, 0.3333, 0.1651], ["N", 0.0, 0.5, 0.1787], ["N", 0.1667, 0.8333, 0.1787], ["N", 0.0, 0.0, 0.1787], ["N", 0.1667, 0.3333, 0.1787], ["N", 0.3333, 0.6667, 0.1787], ["N", 0.3333, 0.1667, 0.1787], ["N", 0.5, 0.5, 0.1787], ["N", 0.6667, 0.8333, 0.1787], ["N", 0.5, 0.0, 0.1787], ["N", 0.6667, 0.3333, 0.1787], ["N", 0.8333, 0.6667, 0.1787], ["N", 0.8333, 0.1667, 0.1787], ["Ga", 0.0, 0.5, 0.2202], ["Ga", 0.1667, 0.8333, 0.2202], ["Ga", 0.0, 0.0, 0.2202], ["Ga", 0.1667, 0.3333, 0.2202], ["Ga", 0.3333, 0.6667, 0.2202], ["Ga", 0.3333, 0.1667, 0.2202], ["Ga", 0.5, 0.5, 0.2202], ["Ga", 0.6667, 0.8333, 0.2202], ["Ga", 0.5, 0.0, 0.2202], ["Ga", 0.6667, 0.3333, 0.2202], ["Ga", 0.8333, 0.6667, 0.2202], ["Ga", 0.8333, 0.1667, 0.2202], ["N", 0.1667, 0.6667, 0.2337], ["N", 0.3333, 1.0, 0.2337], ["N", 0.1667, 0.1667, 0.2337], ["N", 0.3333, 0.5, 0.2337], ["N", 0.5, 0.8333, 0.2337], ["N", 0.5, 0.3333, 0.2337], ["N", 0.6667, 0.6667, 0.2337], ["N", 0.8333, 1.0, 0.2337], ["N", 0.6667, 0.1667, 0.2337], ["N", 0.8333, 0.5, 0.2337], ["N", 0.0, 0.8333, 0.2337], ["N", 1.0, 0.3333, 0.2337], ["H", 0.3333, 1.0, 0.2554], ["H", 0.1667, 0.1667, 0.2554], ["H", 0.3333, 0.5, 0.2554], ["H", 0.5, 0.8333, 0.2554], ["H", 0.6667, 0.6667, 0.2554], ["H", 0.6667, 0.1667, 0.2554], ["H", 0.8333, 0.5, 0.2554], ["H", 0.0, 0.8333, 0.2554], ["H", 1.0, 0.3333, 0.2554], ["Nd", 0.7617, 0.985, 0.6647], ["Ti", 0.8816, 0.2332, 0.7161], ["Ti", 0.7457, 0.0658, 0.7797], ["O", 0.8413, 0.6667, 0.633], ["Nd", 0.9828, 0.181, 0.9284], ["O", 0.184, 0.7452, 0.6823], ["Ti", 0.6412, 0.5099, 0.8879], ["Nd", 0.9475, 0.2141, 0.8558], ["Nd", 0.9289, 0.9541, 0.7339], ["O", 0.0156, 0.7588, 0.7437], ["O", 0.0628, 0.5167, 0.93], ["O", 0.8895, 0.1424, 0.7534], ["O", 0.7193, 0.7063, 0.892], ["O", 0.8411, 0.183, 0.633], ["O", 0.3026, 0.4255, 0.7634], ["O", 0.4599, 0.2771, 0.783], ["Ti", 0.4798, 0.1414, 0.648], ["O", 0.691, 0.5623, 0.748], ["O", 0.7115, 0.0716, 0.7085], ["O", 0.6305, 0.8214, 0.9596], ["O", 0.2195, 0.1738, 0.9077], ["O", 0.5253, 0.4814, 0.6337], ["O", 0.9926, 0.9991, 0.6391], ["O", 0.533, 0.1995, 0.6826], ["Ti", 0.2481, 0.0503, 0.7325], ["O", 0.8769, 0.8362, 0.7778], ["Nd", 0.0296, 0.5773, 0.7197], ["O", 0.0979, 0.767, 0.9094], ["Ti", 0.3427, 0.3446, 0.7926], ["O", 0.0873, 0.7851, 0.8043], ["O", 0.8696, 0.9996, 0.885], ["O", 0.7595, 0.8126, 0.7002], ["O", 0.7993, 0.5487, 0.9146], ["Ti", 0.987, 0.3488, 0.6466], ["Nd", 0.3809, 0.2089, 0.8658], ["O", 0.5358, 0.5078, 0.9622], ["Nd", 0.6564, 0.1853, 0.9246], ["O", 0.1614, 0.0542, 0.7651], ["Ti", 0.188, 0.6994, 0.8195], ["O", 0.1738, 0.2622, 0.8124], ["O", 0.352, 0.2107, 0.9629], ["Nd", 0.9702, 0.5122, 0.8841], ["O", 0.4661, 0.8234, 0.6783], ["Nd", 0.1933, 0.2108, 0.675], ["O", 0.3113, 0.6554, 0.6341], ["O", 0.6966, 0.438, 0.8619], ["O", 0.2125, 0.5561, 0.8092], ["Nd", 0.4241, 0.9002, 0.8705], ["O", 0.345, 0.7553, 0.9119], ["O", 0.545, 0.7826, 0.8584], ["Nd", 0.0306, 0.9882, 0.8117], ["Nd", 0.725, 0.4643, 0.6576], ["Nd", 0.0563, 0.3686, 0.7811], ["O", 0.2736, 0.655, 0.7343], ["Nd", 0.5763, 0.2909, 0.7319], ["O", 0.0756, 0.3885, 0.7329], ["Nd", 0.2662, 0.0267, 0.9352], ["O", 0.9679, 0.5285, 0.7746], ["O", 0.8519, 0.2652, 0.8969], ["O", 0.006, 0.9936, 0.9571], ["O", 0.8059, 0.342, 0.7276], ["O", 0.5232, 0.1508, 0.8377], ["Nd", 0.7188, 0.3601, 0.8152], ["O", 0.9689, 0.4877, 0.6315], ["Nd", 0.3431, 0.3894, 0.9301], ["Nd", 0.6531, 0.6877, 0.793], ["O", 0.3305, 0.689, 0.9614], ["O", 0.6512, 0.1597, 0.781], ["Ti", 0.7281, 0.841, 0.8676], ["O", 0.9424, 0.3609, 0.6822], ["Ti", 0.1846, 0.6917, 0.9352], ["O", 0.6911, 0.3458, 0.9647], ["O", 0.782, 0.5854, 0.8027], ["O", 0.4264, 0.078, 0.8983], ["Ti", 0.6941, 0.6259, 0.7133], ["O", 0.1923, 0.8378, 0.6319], ["O", 0.9177, 0.3882, 0.8374], ["O", 0.3286, 0.1555, 0.6359], ["O", 0.9716, 0.1351, 0.6955], ["O", 0.3627, 0.8424, 0.8187], ["O", 0.4558, 0.4618, 0.8802], ["O", 0.6356, 0.8859, 0.7692], ["O", 0.6257, 0.2716, 0.6278], ["Ti", 0.3039, 0.5106, 0.7276], ["O", 0.2374, 0.0521, 0.8336], ["Ti", 0.5025, 0.8473, 0.9405], ["O", 0.8612, 0.105, 0.8101], ["Nd", 0.9162, 0.7982, 0.9252], ["O", 0.4964, 0.6365, 0.7214], ["O", 0.1549, 0.3255, 0.9599], ["Nd", 0.0177, 0.8181, 0.663], ["O", 0.8525, 0.6245, 0.6949], ["O", 0.2744, 0.4412, 0.6913], ["O", 0.6421, 0.8049, 0.6341], ["O", 0.3956, 0.0228, 0.7418], ["O", 0.578, 0.477, 0.6926], ["Nd", 0.3255, 0.5376, 0.8521], ["Nd", 0.4904, 0.8636, 0.726], ["O", 0.1191, 0.9863, 0.7026], ["Ti", 0.9431, 0.6809, 0.778], ["O", 0.8199, 0.653, 0.9638], ["Nd", 0.4725, 0.6096, 0.6638], ["O", 0.1442, 0.3369, 0.6357], ["O", 0.4527, 0.4824, 0.8167], ["O", 0.6002, 0.9579, 0.9104], ["O", 0.4726, 0.9785, 0.6345], ["O", 0.819, 0.1672, 0.9587], ["O", 0.14, 0.3838, 0.8789], ["O", 0.4887, 0.9914, 0.9594], ["O", 0.8006, 0.8294, 0.835], ["Nd", 0.3864, 0.0423, 0.7973], ["O", 0.1872, 0.6759, 0.8574], ["Ti", 0.3138, 0.7966, 0.6546], ["Ti", 0.6792, 0.483, 0.9477], ["O", 0.1516, 0.8055, 0.9624], ["O", 0.5543, 0.3692, 0.9174], ["O", 0.3364, 0.2241, 0.7201]]}, "structure_after_r2scan": {"lattice_angstrom": [[9.567, 5.524, 0.0], [-9.567, 5.524, 0.0], [0.0, 0.0, 47.184]], "sites_fractional": [["Ga", 0.9964, 0.5007, 0.5925], ["Ga", 0.1713, 0.8337, 0.5939], ["Ga", 0.9996, 0.9997, 0.5999], ["Ga", 0.1664, 0.3336, 0.5963], ["Ga", 0.3325, 0.6626, 0.596], ["Ga", 0.3309, 0.1657, 0.5958], ["Ga", 0.507, 0.4984, 0.5972], ["Ga", 0.6651, 0.8273, 0.597], ["Ga", 0.498, 0.9955, 0.5947], ["Ga", 0.6622, 0.3255, 0.5899], ["Ga", 0.8363, 0.6714, 0.5946], ["Ga", 0.8326, 0.1641, 0.5941], ["N", 0.1676, 0.6641, 0.5809], ["N", 0.3363, 0.0032, 0.5809], ["N", 0.1642, 0.1656, 0.5832], ["N", 0.3363, 0.4977, 0.5831], ["N", 0.4986, 0.8298, 0.5821], ["N", 0.4955, 0.3299, 0.5805], ["N", 0.6674, 0.6656, 0.5812], ["N", 0.8337, 0.9967, 0.5829], ["N", 0.6656, 0.1584, 0.58], ["N", 0.8288, 0.4988, 0.5802], ["N", 0.005, 0.8385, 0.5819], ["N", 1.0, 0.3325, 0.581], ["Ga", 0.1676, 0.6668, 0.5396], ["Ga", 0.3341, 0.0012, 0.5397], ["Ga", 0.1656, 0.1658, 0.5409], ["Ga", 0.3341, 0.4996, 0.5408], ["Ga", 0.5002, 0.8328, 0.5404], ["Ga", 0.4979, 0.3333, 0.5395], ["Ga", 0.6664, 0.6664, 0.5402], ["Ga", 0.8337, 0.9986, 0.5409], ["Ga", 0.6665, 0.1644, 0.5389], ["Ga", 0.833, 0.501, 0.5391], ["Ga", 0.0008, 0.8351, 0.5404], ["Ga", 0.0004, 0.3329, 0.5397], ["N", 0.0, 0.5, 0.526], ["N", 0.1667, 0.8333, 0.526], ["N", 0.0, 0.0, 0.526], ["N", 0.1667, 0.3333, 0.526], ["N", 0.3333, 0.6667, 0.526], ["N", 0.3333, 0.1667, 0.526], ["N", 0.5, 0.5, 0.526], ["N", 0.6667, 0.8333, 0.526], ["N", 0.5, 0.0, 0.526], ["N", 0.6667, 0.3333, 0.526], ["N", 0.8333, 0.6667, 0.526], ["N", 0.8333, 0.1667, 0.526], ["Ga", 0.0, 0.5, 0.4846], ["Ga", 0.1667, 0.8333, 0.4846], ["Ga", 0.0, 0.0, 0.4846], ["Ga", 0.1667, 0.3333, 0.4846], ["Ga", 0.3333, 0.6667, 0.4846], ["Ga", 0.3333, 0.1667, 0.4846], ["Ga", 0.5, 0.5, 0.4846], ["Ga", 0.6667, 0.8333, 0.4846], ["Ga", 0.5, 0.0, 0.4846], ["Ga", 0.6667, 0.3333, 0.4846], ["Ga", 0.8333, 0.6667, 0.4846], ["Ga", 0.8333, 0.1667, 0.4846], ["N", 0.1667, 0.6667, 0.471], ["N", 0.3333, 1.0, 0.471], ["N", 0.1667, 0.1667, 0.471], ["N", 0.3333, 0.5, 0.471], ["N", 0.5, 0.8333, 0.471], ["N", 0.5, 0.3333, 0.471], ["N", 0.6667, 0.6667, 0.471], ["N", 0.8333, 1.0, 0.471], ["N", 0.6667, 0.1667, 0.471], ["N", 0.8333, 0.5, 0.471], ["N", 0.0, 0.8333, 0.471], ["N", 1.0, 0.3333, 0.471], ["Ga", 0.1667, 0.6667, 0.4295], ["Ga", 0.3333, 1.0, 0.4295], ["Ga", 0.1667, 0.1667, 0.4295], ["Ga", 0.3333, 0.5, 0.4295], ["Ga", 0.5, 0.8333, 0.4295], ["Ga", 0.5, 0.3333, 0.4295], ["Ga", 0.6667, 0.6667, 0.4295], ["Ga", 0.8333, 1.0, 0.4295], ["Ga", 0.6667, 0.1667, 0.4295], ["Ga", 0.8333, 0.5, 0.4295], ["Ga", 0.0, 0.8333, 0.4295], ["Ga", 1.0, 0.3333, 0.4295], ["N", 0.0, 0.5, 0.4159], ["N", 0.1667, 0.8333, 0.4159], ["N", 0.0, 0.0, 0.4159], ["N", 0.1667, 0.3333, 0.4159], ["N", 0.3333, 0.6667, 0.4159], ["N", 0.3333, 0.1667, 0.4159], ["N", 0.5, 0.5, 0.4159], ["N", 0.6667, 0.8333, 0.4159], ["N", 0.5, 0.0, 0.4159], ["N", 0.6667, 0.3333, 0.4159], ["N", 0.8333, 0.6667, 0.4159], ["N", 0.8333, 0.1667, 0.4159], ["Ga", 0.0, 0.5, 0.3745], ["Ga", 0.1667, 0.8333, 0.3745], ["Ga", 0.0, 0.0, 0.3745], ["Ga", 0.1667, 0.3333, 0.3745], ["Ga", 0.3333, 0.6667, 0.3745], ["Ga", 0.3333, 0.1667, 0.3745], ["Ga", 0.5, 0.5, 0.3745], ["Ga", 0.6667, 0.8333, 0.3745], ["Ga", 0.5, 0.0, 0.3745], ["Ga", 0.6667, 0.3333, 0.3745], ["Ga", 0.8333, 0.6667, 0.3745], ["Ga", 0.8333, 0.1667, 0.3745], ["N", 0.1667, 0.6667, 0.3609], ["N", 0.3333, 1.0, 0.3609], ["N", 0.1667, 0.1667, 0.3609], ["N", 0.3333, 0.5, 0.3609], ["N", 0.5, 0.8333, 0.3609], ["N", 0.5, 0.3333, 0.3609], ["N", 0.6667, 0.6667, 0.3609], ["N", 0.8333, 1.0, 0.3609], ["N", 0.6667, 0.1667, 0.3609], ["N", 0.8333, 0.5, 0.3609], ["N", 0.0, 0.8333, 0.3609], ["N", 1.0, 0.3333, 0.3609], ["H", 0.3333, 1.0, 0.3393], ["H", 0.1667, 0.1667, 0.3393], ["H", 0.3333, 0.5, 0.3393], ["H", 0.5, 0.8333, 0.3393], ["H", 0.6667, 0.6667, 0.3393], ["H", 0.6667, 0.1667, 0.3393], ["H", 0.8333, 0.5, 0.3393], ["H", 0.0, 0.8333, 0.3393], ["H", 1.0, 0.3333, 0.3393], ["Ga", 0.9992, 0.4998, 0.006], ["Ga", 0.1658, 0.835, 0.0006], ["Ga", 0.999, 0.0001, 0.9955], ["Ga", 0.1643, 0.3315, 0.9969], ["Ga", 0.3354, 0.6705, 0.9993], ["Ga", 0.3339, 0.1735, 0.9993], ["Ga", 0.5042, 0.5032, 0.0003], ["Ga", 0.6632, 0.8344, 0.9979], ["Ga", 0.4973, 0.0011, 0.9987], ["Ga", 0.6662, 0.3314, 0.0027], ["Ga", 0.8334, 0.6708, 0.0016], ["Ga", 0.8283, 0.1648, 0.997], ["N", 0.1665, 0.6671, 0.0139], ["N", 0.3332, 0.0038, 0.0129], ["N", 0.1626, 0.166, 0.0123], ["N", 0.3327, 0.5001, 0.0117], ["N", 0.4993, 0.8369, 0.0136], ["N", 0.5019, 0.3363, 0.0144], ["N", 0.6667, 0.6714, 0.0138], ["N", 0.8332, 0.0006, 0.0114], ["N", 0.665, 0.1643, 0.0134], ["N", 0.8336, 0.5021, 0.0146], ["N", 0.0002, 0.8372, 0.0132], ["N", 0.9976, 0.3314, 0.0124], ["Ga", 0.1683, 0.6682, 0.0556], ["Ga", 0.3344, 0.0014, 0.0545], ["Ga", 0.1653, 0.1657, 0.0538], ["Ga", 0.3328, 0.4995, 0.054], ["Ga", 0.5008, 0.8344, 0.0546], ["Ga", 0.4993, 0.3334, 0.0553], ["Ga", 0.6661, 0.668, 0.055], ["Ga", 0.8337, 0.9996, 0.0534], ["Ga", 0.6665, 0.1651, 0.0548], ["Ga", 0.8325, 0.5006, 0.0562], ["Ga", 0.0003, 0.8354, 0.0546], ["Ga", 0.9997, 0.3307, 0.0548], ["N", 0.0, 0.5, 0.0686], ["N", 0.1667, 0.8333, 0.0686], ["N", 0.0, 0.0, 0.0686], ["N", 0.1667, 0.3333, 0.0686], ["N", 0.3333, 0.6667, 0.0686], ["N", 0.3333, 0.1667, 0.0686], ["N", 0.5, 0.5, 0.0686], ["N", 0.6667, 0.8333, 0.0686], ["N", 0.5, 0.0, 0.0686], ["N", 0.6667, 0.3333, 0.0686], ["N", 0.8333, 0.6667, 0.0686], ["N", 0.8333, 0.1667, 0.0686], ["Ga", 0.0, 0.5, 0.1101], ["Ga", 0.1667, 0.8333, 0.1101], ["Ga", 0.0, 0.0, 0.1101], ["Ga", 0.1667, 0.3333, 0.1101], ["Ga", 0.3333, 0.6667, 0.1101], ["Ga", 0.3333, 0.1667, 0.1101], ["Ga", 0.5, 0.5, 0.1101], ["Ga", 0.6667, 0.8333, 0.1101], ["Ga", 0.5, 0.0, 0.1101], ["Ga", 0.6667, 0.3333, 0.1101], ["Ga", 0.8333, 0.6667, 0.1101], ["Ga", 0.8333, 0.1667, 0.1101], ["N", 0.1667, 0.6667, 0.1237], ["N", 0.3333, 1.0, 0.1237], ["N", 0.1667, 0.1667, 0.1237], ["N", 0.3333, 0.5, 0.1237], ["N", 0.5, 0.8333, 0.1237], ["N", 0.5, 0.3333, 0.1237], ["N", 0.6667, 0.6667, 0.1237], ["N", 0.8333, 1.0, 0.1237], ["N", 0.6667, 0.1667, 0.1237], ["N", 0.8333, 0.5, 0.1237], ["N", 0.0, 0.8333, 0.1237], ["N", 1.0, 0.3333, 0.1237], ["Ga", 0.1667, 0.6667, 0.1651], ["Ga", 0.3333, 1.0, 0.1651], ["Ga", 0.1667, 0.1667, 0.1651], ["Ga", 0.3333, 0.5, 0.1651], ["Ga", 0.5, 0.8333, 0.1651], ["Ga", 0.5, 0.3333, 0.1651], ["Ga", 0.6667, 0.6667, 0.1651], ["Ga", 0.8333, 1.0, 0.1651], ["Ga", 0.6667, 0.1667, 0.1651], ["Ga", 0.8333, 0.5, 0.1651], ["Ga", 0.0, 0.8333, 0.1651], ["Ga", 1.0, 0.3333, 0.1651], ["N", 0.0, 0.5, 0.1787], ["N", 0.1667, 0.8333, 0.1787], ["N", 0.0, 0.0, 0.1787], ["N", 0.1667, 0.3333, 0.1787], ["N", 0.3333, 0.6667, 0.1787], ["N", 0.3333, 0.1667, 0.1787], ["N", 0.5, 0.5, 0.1787], ["N", 0.6667, 0.8333, 0.1787], ["N", 0.5, 0.0, 0.1787], ["N", 0.6667, 0.3333, 0.1787], ["N", 0.8333, 0.6667, 0.1787], ["N", 0.8333, 0.1667, 0.1787], ["Ga", 0.0, 0.5, 0.2202], ["Ga", 0.1667, 0.8333, 0.2202], ["Ga", 0.0, 0.0, 0.2202], ["Ga", 0.1667, 0.3333, 0.2202], ["Ga", 0.3333, 0.6667, 0.2202], ["Ga", 0.3333, 0.1667, 0.2202], ["Ga", 0.5, 0.5, 0.2202], ["Ga", 0.6667, 0.8333, 0.2202], ["Ga", 0.5, 0.0, 0.2202], ["Ga", 0.6667, 0.3333, 0.2202], ["Ga", 0.8333, 0.6667, 0.2202], ["Ga", 0.8333, 0.1667, 0.2202], ["N", 0.1667, 0.6667, 0.2337], ["N", 0.3333, 1.0, 0.2337], ["N", 0.1667, 0.1667, 0.2337], ["N", 0.3333, 0.5, 0.2337], ["N", 0.5, 0.8333, 0.2337], ["N", 0.5, 0.3333, 0.2337], ["N", 0.6667, 0.6667, 0.2337], ["N", 0.8333, 1.0, 0.2337], ["N", 0.6667, 0.1667, 0.2337], ["N", 0.8333, 0.5, 0.2337], ["N", 0.0, 0.8333, 0.2337], ["N", 1.0, 0.3333, 0.2337], ["H", 0.3333, 1.0, 0.2554], ["H", 0.1667, 0.1667, 0.2554], ["H", 0.3333, 0.5, 0.2554], ["H", 0.5, 0.8333, 0.2554], ["H", 0.6667, 0.6667, 0.2554], ["H", 0.6667, 0.1667, 0.2554], ["H", 0.8333, 0.5, 0.2554], ["H", 0.0, 0.8333, 0.2554], ["H", 1.0, 0.3333, 0.2554], ["Nd", 0.7832, 0.9922, 0.6661], ["Ti", 0.8867, 0.2464, 0.7172], ["Ti", 0.7576, 0.0768, 0.7818], ["O", 0.8602, 0.68, 0.6327], ["Nd", 0.9742, 0.1675, 0.9282], ["O", 0.21, 0.766, 0.6837], ["Ti", 0.6384, 0.5197, 0.887], ["Nd", 0.9656, 0.2369, 0.855], ["Nd", 0.9511, 0.9851, 0.733], ["O", 0.965, 0.7393, 0.7372], ["O", 0.0742, 0.5334, 0.9325], ["O", 0.9028, 0.161, 0.7554], ["O", 0.738, 0.7204, 0.8891], ["O", 0.8419, 0.1791, 0.6341], ["O", 0.3114, 0.4426, 0.7634], ["O", 0.4704, 0.2983, 0.7823], ["Ti", 0.4908, 0.1567, 0.6491], ["O", 0.6952, 0.5722, 0.7483], ["O", 0.7304, 0.0696, 0.7099], ["O", 0.6316, 0.8266, 0.9594], ["O", 0.2236, 0.1719, 0.9048], ["O", 0.5357, 0.4931, 0.6354], ["O", 0.0025, 0.0046, 0.6396], ["O", 0.5448, 0.2244, 0.6831], ["Ti", 0.2681, 0.0765, 0.731], ["O", 0.8887, 0.852, 0.7756], ["Nd", 0.0481, 0.5856, 0.7185], ["O", 0.1035, 0.7788, 0.9093], ["Ti", 0.3494, 0.3613, 0.793], ["O", 0.0977, 0.805, 0.8014], ["O", 0.8849, 0.0191, 0.8812], ["O", 0.8027, 0.8222, 0.6992], ["O", 0.7997, 0.5476, 0.9123], ["Ti", 0.9869, 0.3471, 0.648], ["Nd", 0.3989, 0.2254, 0.8647], ["O", 0.5339, 0.5032, 0.9614], ["Nd", 0.6692, 0.1964, 0.9232], ["O", 0.1649, 0.0664, 0.7622], ["Ti", 0.1994, 0.7209, 0.8183], ["O", 0.173, 0.277, 0.8105], ["O", 0.3464, 0.2, 0.9612], ["Nd", 0.0068, 0.5271, 0.8852], ["O", 0.4927, 0.8413, 0.6789], ["Nd", 0.2057, 0.2282, 0.6749], ["O", 0.3342, 0.6635, 0.6359], ["O", 0.6467, 0.4283, 0.8579], ["O", 0.2186, 0.5719, 0.8102], ["Nd", 0.4424, 0.9228, 0.867], ["O", 0.3531, 0.788, 0.912], ["O", 0.5576, 0.7997, 0.8582], ["Nd", 0.0391, 0.0052, 0.809], ["Nd", 0.7362, 0.4784, 0.6562], ["Nd", 0.0749, 0.3911, 0.7791], ["O", 0.2793, 0.6712, 0.7348], ["Nd", 0.5851, 0.3326, 0.7317], ["O", 0.0827, 0.3984, 0.7315], ["Nd", 0.2779, 0.0265, 0.9302], ["O", 0.9982, 0.5561, 0.7718], ["O", 0.8711, 0.2744, 0.8981], ["O", 0.9918, 0.9872, 0.9558], ["O", 0.8059, 0.3476, 0.7283], ["O", 0.5312, 0.1496, 0.8384], ["Nd", 0.7222, 0.365, 0.8171], ["O", 0.968, 0.4816, 0.6313], ["Nd", 0.3432, 0.3761, 0.9295], ["Nd", 0.665, 0.6979, 0.7892], ["O", 0.3379, 0.7024, 0.9612], ["O", 0.6664, 0.1739, 0.7849], ["Ti", 0.7445, 0.8562, 0.8647], ["O", 0.9457, 0.3723, 0.6832], ["Ti", 0.1965, 0.7084, 0.9367], ["O", 0.6913, 0.3455, 0.9635], ["O", 0.7965, 0.5912, 0.8006], ["O", 0.4457, 0.0941, 0.8965], ["Ti", 0.781, 0.6573, 0.7144], ["O", 0.2022, 0.8357, 0.632], ["O", 0.9134, 0.4015, 0.8407], ["O", 0.3354, 0.1642, 0.6366], ["O", 0.9899, 0.1528, 0.6948], ["O", 0.3748, 0.8614, 0.8163], ["O", 0.4527, 0.4786, 0.8834], ["O", 0.6432, 0.8983, 0.77], ["O", 0.6363, 0.282, 0.6282], ["Ti", 0.3197, 0.5323, 0.7274], ["O", 0.2575, 0.089, 0.8294], ["Ti", 0.512, 0.8636, 0.9391], ["O", 0.8721, 0.1091, 0.8122], ["Nd", 0.9184, 0.793, 0.9244], ["O", 0.5026, 0.6631, 0.7226], ["O", 0.1526, 0.3215, 0.9582], ["Nd", 0.0403, 0.8308, 0.6628], ["O", 0.8982, 0.626, 0.6892], ["O", 0.2971, 0.4618, 0.6909], ["O", 0.659, 0.8152, 0.6354], ["O", 0.4109, 0.0449, 0.7421], ["O", 0.6295, 0.5169, 0.6944], ["Nd", 0.3462, 0.5681, 0.851], ["Nd", 0.5, 0.8778, 0.7269], ["O", 0.1386, 0.0042, 0.7017], ["Ti", 0.9461, 0.6895, 0.7765], ["O", 0.8213, 0.6511, 0.9628], ["Nd", 0.5074, 0.6313, 0.6689], ["O", 0.1433, 0.3358, 0.636], ["O", 0.4601, 0.5065, 0.8159], ["O", 0.6169, 0.9731, 0.9101], ["O", 0.4797, 0.9908, 0.6355], ["O", 0.8193, 0.1682, 0.9584], ["O", 0.1512, 0.4227, 0.8763], ["O", 0.4962, 0.0053, 0.9584], ["O", 0.8077, 0.8342, 0.8319], ["Nd", 0.4023, 0.0645, 0.7962], ["O", 0.2094, 0.7067, 0.8569], ["Ti", 0.336, 0.8073, 0.6557], ["Ti", 0.6796, 0.4827, 0.9461], ["O", 0.1611, 0.8247, 0.962], ["O", 0.5555, 0.3711, 0.9161], ["O", 0.3495, 0.2514, 0.7186]]}, "definitions": "The barrier for holes is the channel's valence edge less the insulator's, and that for electrons is the insulator's conduction edge less the channel's. By our own rule, the glass's valence edge passes over one filled level for every 20 anions, which in oxides usually puts it 0.2 to 0.7 eV under the highest, and with nitrogen can put it further. Its conduction edge passes over up to as many empty levels that are spread over fewer than ten atoms.", "run_times": ["r²SCAN and HSE06 on the channel's crystal in our DFT code (4 atoms): 11 s on 16 vCPUs (Intel Xeon).", "melt, quench and vibrations of the glass with PET-MAD, 6 runs (100 atoms): 1,339 to 1,452 s each on 4 vCPUs (AMD EPYC).", "r²SCAN relaxation of the glass in our DFT code, 6 runs (100 atoms): 347 to 812 s each on 16 vCPUs (AMD EPYC, Intel Xeon).", "levels of the glass in our DFT code, once with HSE06 and twice with dielectric-dependent PBE0, 6 runs (100 atoms): 278 to 523 s each on 16 vCPUs (AMD EPYC, Intel Xeon).", "melt and quench of the insulator on the channel with PET-MAD, 10 runs (285 atoms): 710 to 1,523 s each on 16 vCPUs (AMD EPYC, Intel Xeon).", "r²SCAN relaxation of the stack in our DFT code, 10 runs (375 atoms): 509 to 1,657 s each on 16 vCPUs (AMD EPYC, Intel Xeon)."]}